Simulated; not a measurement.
{"formula": "NbW4Mo3", "space_group": "Pmmm", "property": "surface energy and work function", "of": {"face": "(0 1 0)", "terminations": ["NbW2Mo, with W2Mo2 at 2.24 Å beneath it as cut", "W2Mo2, with NbW2Mo at 2.24 Å beneath it as cut"]}, "method": {"name": "r²SCAN on a slab", "program": "dft", "known_error": "In our r²SCAN tests, work functions were 0.2 eV too low on average and up to 0.7 (37 faces of 16 crystals), and five elements' mean surface energies within 21% of measurement; compounds' are untested."}, "notes": ["The surface stress is rough: in our test on one face of a metal, it went from 0.8 to 1.9 N/m with the mesh and the thickness.", "The slab's two sides differ, so its energy and stress are their means, and any pair of numbers is in the order of the terminations.", "The slab is bare and stoichiometric. A learned potential (PET-OMat) chose its cut and starting positions, from which r²SCAN relaxed it, with its middle held. A reconstruction may have been missed, and no other thickness was tried.", "The values leave out spin–orbit coupling."], "structure": {"cell": {"a": 3.176, "b": 4.489, "c": 8.993}, "sites": [["Nb", "1a", 0, 0, 0], ["W", "1f", 0.5, 0.5, 0], ["W", "1h", 0.5, 0.5, 0.5], ["W", "2s", 0.5, 0, 0.2548], ["Mo", "1c", 0, 0, 0.5], ["Mo", "2r", 0, 0.5, 0.2522]], "relaxed_in": "r²SCAN", "starting_structure": "a calculated one from the Alexandria database", "slab": {"atoms": 24, "thickness_A": 13.5, "surface_cell": {"a": 3.18, "b": 8.99, "gamma": 90.0}}}, "values": {"mean_surface_energy_J_per_m2": 3.19, "work_function_eV": [4.66, 4.65], "mean_tensile_surface_stress_averaged_over_directions_N_per_m": 3.7, "outer_atoms_move_out_from_slab_middle_A": [{"Nb": 0.04, "W": -0.13, "Mo": -0.08}, {"W": -0.09, "Mo": -0.07}]}, "ground_state": {"method": "r²SCAN", "program": "dft", "energy_above_hull_meV_per_atom": 28, "magnetic_order": "none"}, "notes_on_the_results": {"notes": ["The cut breaks 21.0 W–Mo (2.75 Å), 14.0 W–W (3.15 to 3.21 Å), 7.0 Mo–Mo (3.16 Å), 7.0 Nb–Mo (3.19 Å) and 7.0 Nb–W (2.75 Å) bonds per nm², for the two new faces together."]}, "run_times": {"this_property": ["The learned potential PET-OMat, first guess at the structure, which DFT may not use (8 atoms): 9 s on 4 vCPUs (AMD EPYC).", "The learned potential PET-OMat, screening and relaxations of candidate slabs, 3 runs (at most 112 atoms): from 18 s (1 face) to 97 s (12 faces) on 16 vCPUs (AMD EPYC), summing to 2.5 min.", "r²SCAN relaxation in a fixed cell, 4 runs (cell with vacuum): from 30 s (24 atoms, 60 k-points, 4 steps) to 83 s (24 atoms, 48 k-points, 5 steps) on 16 vCPUs, summing to 3.1 min.", "r²SCAN single point, 7 runs: from 10 s (8 atoms, 1,872 k-points) to 52 s (16 atoms, 234 k-points, cell with vacuum) on 16 vCPUs, summing to 3.3 min.", "Together these used 2.4 vCPU-hours.", "These runs were for 4 cuts of its faces together."]}}